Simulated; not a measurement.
{"formula": "CsSnI3", "space_group": "Pnma", "property": "relaxed structure and ground state", "method": {"name": "r²SCAN", "program": "VASP 6.6.1", "in_general": "The crystal is relaxed with density functional theory in VASP, a plane-wave PAW code, using r²SCAN, a meta-GGA functional, with spin. DFT starts from a learned potential's guess (PET-MAD or PET-OMat) where that lies near the starting structure, and from the starting structure too where the guess goes far. A few collinear magnetic orders are tried wherever a moment survives, and the relaxation keeps the starting symmetry unless such an order lowers it. All this is at 0 K, for perfectly ordered crystals, without zero-point energy, spin–orbit coupling, a Hubbard U or long-range dispersion forces. VASP gives the energies, forces and stresses, and our own optimiser moves the atoms and the cell, with the stress corrected for the finite cutoff.", "caveats": ["Spin–orbit coupling, which is left out, may narrow this gap. In our tests on 207 iodides, pooled over methods from PBE and r²SCAN to hybrids and G₀W₀, it took 0.2 eV off the gap in the median, and up to 0.5.", "Two forms have this group. This is the yellow one, and the black perovskite is calculated apart."]}, "values": {"volume_Å3_per_atom": 45.36, "density_g_per_cm3": 4.63, "formation_energy_eV_per_atom": -1.072, "cohesive_energy_eV_per_atom": 2.6, "band_gap_eV": 2.36, "least_direct_gap_eV": 2.45, "magnetic_order": "none"}, "structure": {"cell": {"a": 10.6, "b": 4.775, "c": 17.922}, "sites": [["Cs", "4c", 0.0846, 0.25, 0.1696], ["Sn", "4c", 0.3423, 0.25, 0.9381], ["I", "4c", 0.2054, 0.25, 0.7917], ["I", "4c", 0.333, 0.25, 0.4991], ["I", "4c", 0.4721, 0.25, 0.1158]], "relaxed_in": "r²SCAN", "starting_structure": "a measured one from the Crystallography Open Database", "before_relaxation": {"space_group": "Pnma", "cell": {"a": 10.349, "b": 4.763, "c": 17.684}, "sites": [["Cs", "4c", 0.0862, 0.25, 0.1696], ["Sn", "4c", 0.343, 0.25, 0.937], ["I", "4c", 0.204, 0.25, 0.7913], ["I", "4c", 0.3334, 0.25, 0.4993], ["I", "4c", 0.4694, 0.25, 0.1182]]}}, "measured": ["Measured at 300 K: a = 10.349 Å, b = 4.763 Å and c = 17.684 Å (Chung et al., Journal of the American Chemical Society, 2012; COD 4117956). The relaxed volume is 4.1% larger. In the measured cell, the relaxed fractional coordinates put every atom within 0.06 Å of its measured place."], "notes_on_the_results": {"notes": ["Relaxed CsSnI₃: space group Pnma, 20 atoms in the primitive cell, 45.36 Å³ per atom, 4.63 g/cm³", "Neighbours: Cs has 9 I at 3.93 to 4.22 Å. Sn has 6 I at 3.00 to 3.47 Å [SnI₆ octahedron, uneven bonds, angles 85 to 96°]. I1 has 1 Sn at 3.00 Å and 4 Cs (2 at 3.93 and 2 at 3.95 Å). I2 has 2 Sn at 3.22 Å (96° apart) and 3 Cs (2 at 3.97 and 1 at 4.03 Å). I3 has 3 Sn (2 at 3.24 and 1 at 3.47 Å) and 2 Cs at 4.03 and 4.22 Å.", "Formation energy: −1.072 eV per atom, from bcc Cs (space group Im-3m), grey Sn (space group Fd-3m) and solid I₂ (space group Cmce).", "Magnetism: no moments survive from a start with parallel spins.", "Band gap (r²SCAN): 2.36 eV, indirect, from a point near k = (0, 0.2, 0) to the zone-boundary point k = (0.5, 0, 0.5). The least direct gap is 2.45 eV, at a point near k = (0.34, 0, 0). Spin–orbit coupling, which is left out, may narrow this gap. In our tests on 207 iodides, pooled over methods from PBE and r²SCAN to hybrids and G₀W₀, it took 0.2 eV off the gap in the median, and up to 0.5. Here k is in the reciprocal axes of the conventional cell."]}, "run_times": {"this_calculation": ["VASP, r²SCAN single point (20 atoms, 6 k-points, spin-polarised, light settings): 12 min on 4 vCPUs (AMD EPYC).", "The learned potential PET-OMat, finite-difference Hessian to precondition DFT's relaxation, 2 runs (20 atoms): 12 to 13 s each on 4 vCPUs (Intel Xeon).", "VASP, r²SCAN relaxation, 2 runs (20 atoms): 7.1 min (6 k-points, 4 steps) and 11 min (30 k-points, 3 steps) on 16 vCPUs (AMD EPYC).", "VASP, r²SCAN single point with band energies (20 atoms, 12 k-points, bands at 64 k-points): 21 min on 16 vCPUs (AMD EPYC).", "Together these used 11 vCPU-hours."]}}